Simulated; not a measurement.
{"formula": "Sr3CrTi2O9", "space_group": "P-3m1", "property": "surface energy and band edges", "of": {"face": "(0 0 0 1)", "terminations": ["O (out of SrO3), with Ti at 1.12 Å, SrO3 at 2.25 Å and Ti at 3.39 Å beneath it as cut", "SrO2 (out of SrO3), with Cr at 1.10 Å beneath it as cut"]}, "method": {"name": "r²SCAN on a slab", "program": "dft", "known_error": "We haven't tested such a face's values against measurement."}, "notes": ["The slab was started in the crystal's magnetic order, and no other was tried at the face.", "The surface stress is rough: in our test on one face of a metal, it went from 0.8 to 1.9 N/m with the mesh and the thickness.", "The moments are sizes, for each element's outermost atoms, however deep those lie. Each is within a sphere whose radius is about 0.4 of its atom's shortest bond, so a change in that bond at the face changes the value by that alone.", "The cut shares one plane's atoms unevenly between the two sides, and a face that ends in a whole plane can have very different values.", "The cut breaks 30.7 Sr–O (2.70 to 2.75 Å), 7.7 Ti–O (1.97 Å) and 3.8 Cr–O (1.96 Å) bonds per nm², for the two new faces together.", "The slab's two sides differ, so its energy and stress are their means, and any pair of numbers is in the order of the terminations.", "In r²SCAN+U (U = 1 eV on Cr and 1.4 eV on Ti) the crystal has a gap of 0.46 eV. Here it's relaxed and cut without the U, which our slabs keep only for closed shells, or for magnets with a clear gap. The slab's d or f electrons may still have settled in other orbitals than the crystal's, which isn't checked directly.", "The slab's atoms weren't shaken in DFT, so any distortion that orders the orbitals at the face may have been missed. In our tests with a U on six faces whose ions have a choice of orbitals, shaking lowered two surface energies, by 12 and 23%.", "The slab is bare and stoichiometric. A learned potential (PET-OMat) chose its cut and starting positions, from which r²SCAN relaxed it, with its middle held. A reconstruction may have been missed.", "The remaining notes are on the crystal's structure and ground state.", "r²SCAN can choose the wrong magnetic order, or give one to a crystal that really has none."], "caution": "Some of these results are doubtful; see the notes after them.", "structure": {"cell": {"a": 5.482, "c": 6.715}, "sites": [["Sr", "1a", 0, 0, 0], ["Sr", "2d", "1/3", "2/3", 0.3348], ["Cr", "1b", 0, 0, 0.5], ["Ti", "2d", "1/3", "2/3", 0.8307], ["O", "3e", 0.5, 0, 0], ["O", "6i", 0.1645, 0.8355, 0.664]], "relaxed_in": "r²SCAN", "starting_structure": "a calculated one from the Alexandria database", "slab": {"atoms": 90, "thickness_A": 20.1, "surface_cell": {"a": 5.46, "b": 9.53, "gamma": 90.0}}}, "values": {"mean_surface_energy_J_per_m2": 1.51, "ionisation_energy_eV": null, "electron_affinity_eV": null, "mean_tensile_surface_stress_averaged_over_directions_N_per_m": -1.8, "outer_atoms_move_out_from_slab_middle_A": [{"O": -0.22}, {"O": {"least": -0.28, "greatest": 0.33}, "Sr": -0.12}], "moment_within_spheres_of_topmost_atoms_μB": [{"Cr": 1.56}, {"Cr": 1.1}], "their_moment_within_spheres_in_the_crystal_μB": [{"Cr": 1.59}, {"Cr": 1.59}]}, "ground_state": {"method": "r²SCAN", "program": "dft", "energy_above_hull_meV_per_atom": 7, "magnetic_order": "antiferromagnetic"}, "notes_on_the_results": {"notes": ["Once relaxed, the slab seems to have an electric field inside, which tilts its levels from one face to the other. So its levels are unreliable, and aren't given as values.", "Relaxing moves O atoms by up to 2.6 Å, so the values are of a face that has rearranged, and may no longer end as it was cut.", "The surface energy isn't converged with thickness, or else the two slabs' spins or orbitals are in different states: a thinner slab gives 1.63 J/m².", "The slab has no gap. That may be because its faces have states of their own or charge passes between them, but also because its d or f electrons have filled other orbitals than in the crystal, so all its values are doubtful.", "The surface stress isn't converged with thickness: a thinner slab gives -2.2 N/m.", "The remaining notes are on the crystal's structure and ground state.", "In its magnetic order, a distortion strains the crystal by up to 0.7% and shifts atoms by up to 0.04 Å, which is averaged out in the structure that is given.", "Without a U, the gap in r²SCAN of a compound with moments on an open d shell can be several times too narrow."]}, "run_times": {"this_property": ["The learned potential PET-OMat, first guess at the structure, which DFT may not use (30 atoms): 11 s on 4 vCPUs (AMD EPYC).", "The learned potential PET-OMat, screening and relaxations of candidate slabs, 4 runs: from 83 s (at most 96 atoms, 1 face) to 11 min (at most 200 atoms, 5 faces) on 16 vCPUs (AMD EPYC), summing to 21 min.", "r²SCAN single point, 19 runs (spin-polarised): from 26 s (30 atoms, 108 k-points) to 13 min (90 atoms, 60 k-points, cell with vacuum) on 16 vCPUs (AMD EPYC), summing to 73 min.", "r²SCAN single point, 3 runs (90 atoms, 90 k-points, spin-polarised, cell with vacuum): 12 to 16 min each on 32 vCPUs (AMD EPYC), summing to 40 min.", "r²SCAN relaxation in a fixed cell, 11 runs (spin-polarised, cell with vacuum): from 3.4 min (60 atoms, 15 k-points, 9 steps) to 20 min (90 atoms, 20 k-points, 16 steps) on 16 vCPUs (AMD EPYC), summing to 1.8 h.", "HSE06 single point with band energies (30 atoms, 18 k-points, bands at 6 k-points, spin-polarised): 86 s on 16 vCPUs (AMD EPYC).", "r²SCAN single point with band energies (30 atoms, 18 k-points, bands at 1 k-point, spin-polarised): 25 s on 4 vCPUs (AMD EPYC).", "r²SCAN single point with band energies, 2 runs (spin-polarised): 20 s (30 atoms, 64 k-points, bands at 1 k-point) and 12 min (150 atoms, 12 k-points, bands at 17 k-points, cell with vacuum) on 16 vCPUs (AMD EPYC).", "HSE06 single point, 3 runs (spin-polarised, cell with vacuum): from 7.9 min (90 atoms, 4 k-points) to 13 min (60 atoms, 12 k-points) on 16 vCPUs (AMD EPYC), summing to 34 min.", "HSE06 single point, unfinished (60 atoms, 12 k-points, spin-polarised, cell with vacuum): 20 h on 16 vCPUs (AMD EPYC).", "Together these used 408 vCPU-hours.", "These runs were for 4 cuts of its faces together."]}}